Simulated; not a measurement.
{"formula": "Zn(NH3)2Se4", "space_group": "P2_1", "property": "Seebeck coefficient against doping and temperature", "of": {"carriers": "electrons"}, "method": {"name": "Boltzmann equation at a constant relaxation time, on r²SCAN's bands with spin–orbit coupling and without rVV10", "program": "The DFT code and BoltzTraP2 26.3.1", "known_error": "In our only tests with gaps over 1 eV in r²SCAN, on three oxides and TiCoSb, whose gaps reach 2.2 eV, it fell short of all 14 measured coefficients, typically by a third. Our checks add no k-points between the lines that a note describes, so a value can occasionally be off by several times what they show, above all where many bands cross near an edge, as in a supercell."}, "notes": ["Each mass is that of one parabolic band with as many electrons and the same conductivity or Seebeck coefficient. Those are of the electrons alone, and count the undoped crystal's own among them.", "While one sign of carrier conducts, the coefficient depends on how the relaxation time changes with energy, and not on its length. The second set of values has scattering in proportion to the density of states, which in doped crystals missed measurements by more, nearly always falling short, and sometimes had the wrong sign.", "The highest power factor is sought among the dopings of 10¹⁷ to 10²¹ per cm³ that give the coefficient the carriers' own sign, and leave the Fermi level within 0.5 eV of the gap.", "Doping only moves the Fermi level in the static crystal's bands, which is crude at 10²¹ per cm³. Phonon drag and polarons are left out, and whether the crystal can be so doped or so heated isn't calculated.", "The remaining notes are on the crystal's structure and ground state.", "The gap in r²SCAN+rVV10 is typically 20 to 30% too narrow, by our tests."], "caution": "Some of these results are doubtful; see the notes after them.", "structure": {"cell": {"a": 5.75, "b": 11.36, "c": 6.334, "beta": 113.74}, "sites": [["Zn", "2a", 0.1708, 0, 0.1148], ["N", "2a", 0.1521, 0.1176, 0.8659], ["N", "2a", 0.1884, 0.5072, 0.8945], ["H", "2a", 0.0307, 0.6411, 0.2338], ["H", "2a", 0.1887, 0.5135, 0.7339], ["H", "2a", 0.2284, 0.0868, 0.7556], ["H", "2a", 0.3056, 0.4385, 0.9737], ["H", "2a", 0.2748, 0.5818, 0.9806], ["H", "2a", 0.2472, 0.1932, 0.937], ["Se", "2a", 0.0302, 0.8197, 0.6162], ["Se", "2a", 0.2853, 0.8092, 0.0199], ["Se", "2a", 0.3847, 0.2758, 0.4246], ["Se", "2a", 0.4621, 0.0709, 0.4878]], "relaxed_in": "r²SCAN+rVV10", "starting_structure": "a calculated one from the Materials Project"}, "values": {"net_doping_per_cm3": [1e+18, 1e+19, 1e+20, 1e+21], "seebeck_coefficient_microvolt_per_K": {"300 K": [-542, -344, -156, -35], "600 K": [-615, -417, -221, -71], "900 K": [-653, -463, -267, -102]}, "seebeck_coefficient_with_scattering_by_density_of_states_microvolt_per_K": {"300 K": [-499, -305, -138, 2], "600 K": [-586, -388, -196, -20], "900 K": [-621, -426, -230, -51]}, "seebeck_coefficient_by_axis_microvolt_per_K": {"best conducting": {"300 K": [-540, -344, -156, -29], "600 K": [-613, -415, -219, -60], "900 K": [-652, -457, -260, -88]}, "second": {"300 K": [-547, -350, -159, -50], "600 K": [-621, -423, -228, -94], "900 K": [-668, -478, -284, -128]}, "third": {"300 K": [-480, -284, -113, -104], "600 K": [-611, -415, -240, -158], "900 K": [-289, -518, -337, -170]}}, "conductivity_over_relaxation_time_1e18_per_ohm_m_s": {"300 K": [0.047, 0.46, 4.5, 37], "600 K": [0.044, 0.43, 4.3, 36], "900 K": [0.042, 0.41, 4.0, 34]}, "conductivity_over_relaxation_time_by_axis_1e18_per_ohm_m_s": {"best conducting": {"300 K": [0.1, 1.0, 10, 79], "600 K": [0.097, 0.97, 9.5, 75], "900 K": [0.091, 0.89, 8.7, 70]}, "second": {"300 K": [0.034, 0.34, 3.4, 29], "600 K": [0.033, 0.33, 3.2, 31], "900 K": [0.033, 0.32, 3.2, 32]}, "third": {"300 K": [0.0012, 0.011, 0.079, 0.93], "600 K": [0.00081, 0.008, 0.073, 1.2], "900 K": [0.0012, 0.0087, 0.087, 1.3]}}, "undoped_seebeck_coefficient_microvolt_per_K": {"600 K": -653, "900 K": -516}, "undoped_seebeck_coefficient_with_scattering_by_density_of_states_microvolt_per_K": {"600 K": -967, "900 K": -703}, "undoped_seebeck_coefficient_by_axis_microvolt_per_K": {"best conducting": {"600 K": -1051, "900 K": -745}, "second": {"600 K": -333, "900 K": -386}, "third": {"600 K": 762, "900 K": 587}}, "undoped_conductivity_over_relaxation_time_1e18_per_ohm_m_s": {"600 K": 6.7e-05, "900 K": 0.0067}, "undoped_conductivity_over_relaxation_time_by_axis_1e18_per_ohm_m_s": {"best conducting": {"600 K": 0.00012, "900 K": 0.013}, "second": {"600 K": 5.5e-05, "900 K": 0.0055}, "third": {"600 K": 2.3e-05, "900 K": 0.002}}, "undoped_carriers_of_each_sign_per_cm3": {"600 K": 1200000000000000.0, "900 K": 1.4e+17}, "fermi_level_above_the_conduction_band_bottom_eV": {"300 K": [-0.1, -0.03, 0.04, 0.27], "600 K": [-0.25, -0.13, 0.01, 0.26], "900 K": [-0.42, -0.24, -0.05, 0.24]}, "conductivity_mass_in_electron_masses": {"300 K": [0.6, 0.61, 0.62, 0.77], "600 K": [0.65, 0.65, 0.66, 0.79], "900 K": [0.69, 0.69, 0.7, 0.82]}, "seebeck_mass_in_electron_masses": {"300 K": [1.5, 1.5, 1.4, 1.2], "600 K": [1.3, 1.3, 1.2, 1.2], "900 K": [1.2, 1.2, 1.2, 1.2]}, "highest_power_factor_over_relaxation_time_1e10_W_per_m_K2_s": {"300 K": 11, "600 K": 23, "900 K": 38}, "doping_at_that_power_factor_per_cm3": {"300 K": 1e+20, "600 K": 2e+20, "900 K": 4e+20}, "seebeck_coefficient_at_that_power_factor_microvolt_per_K": {"300 K": -159, "600 K": -162, "900 K": -150}, "gap_of_these_bands_eV": 1.24}, "ground_state": {"method": "r²SCAN+rVV10", "program": "dft", "energy_above_hull_meV_per_atom": 0, "magnetic_order": "none"}, "notes_on_the_results": {"notes": ["The bands have a gap of 1.24 eV, against a gap of 1.29 eV without spin–orbit coupling.", "Within 0.3 eV of their bottom, the conduction bands have minima at the zone-boundary point k = (0.5, 0, −0.5) (one valley) and at the zone-boundary point k = (0.5, 0, 0) (one valley, 0.26 eV higher). Here k is in the reciprocal axes of the conventional cell. Valleys with a barrier of under 15 meV between them count as one. Where two bands cross, the interpolation can make the crossing look like a valley.", "The sums count the calculated bands' states within 1.2 eV of the band edges, with BoltzTraP2's limit on the Fermi function's argument (fd._FD_XMAX) set to 60. For the second set, our script finds the mean squared velocity at each energy in bins of 0.005 meV, on up to eight randomly shifted k-meshes.", "BoltzTraP2 interpolated the bands from 1,260 k-points that symmetry leaves distinct, and misses further points near the edges by about 1 meV. The crystal's lattice planes lie up to 11.4 Å apart, so each k-point near a band edge was put on a line of 12 across the zone, at right angles to those planes. As a check, the sums were repeated with lines of half as many, and with a Fourier series that is smoother from one line to the next, each time with other random shifts. That changes the given tables of Seebeck coefficients and conductivities by 3% or less, with a coefficient's size taken as at least 86 μV/K and at most 500.", "The undoped values hang on the gap, and the coefficient above all on the assumption that electrons and holes have the same relaxation time. At 600 K they hold only for a perfect crystal, since a real one's defects can outnumber so few carriers. At 300 K so few carriers cross the gap that they aren't given.", "The values without an axis are for grains of all orientations side by side. In so low a symmetry the axes are the conductivity's principal ones, which are found anew at each doping and temperature. It can conduct under 5% as well along the third as it does at best, so the coefficient there is of little use, and a few carriers of the other sign can set it."]}, "run_times": {"this_property": ["r²SCAN single point, 2 runs (26 atoms): 14 s (24 k-points) and 63 s (126 k-points) on 4 vCPUs.", "r²SCAN single point with band energies, 3 runs (26 atoms, 24 k-points): from 38 s (bands at 78 k-points) to 57 s (bands at 39 k-points) on 4 vCPUs, summing to 2.5 min.", "r²SCAN single point with band energies (26 atoms, 24 k-points, bands at 27 k-points): 19 s on 16 vCPUs (Intel Xeon Platinum 8259CL).", "r²SCAN+SOC single point with band energies, 5 runs (26 atoms, 24 k-points): from 69 s (bands at 44 k-points) to 4.8 min (bands at 109 k-points) on 16 vCPUs (Intel Xeon), summing to 17 min.", "r²SCAN+SOC single point with band energies, 4 runs (26 atoms, 24 k-points): from 3.9 min (bands at 196 k-points) to 5.5 min (bands at 197 k-points) on 16 vCPUs (Intel Xeon), summing to 19 min.", "BoltzTraP2, band interpolation and Boltzmann transport, 3 runs (26 atoms, 18 bands): from 27 s (1,072 irreducible k-points) to 32 s (1,260 irreducible k-points) on 4 vCPUs (AMD EPYC), summing to 88 s.", "BoltzTraP2, band interpolation and search for valleys (26 atoms, 18 bands, 481 irreducible k-points): 3 s on 4 vCPUs (Intel Xeon).", "Together these used 9.9 vCPU-hours."]}}